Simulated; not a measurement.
{"formula": "Na2PdF6", "space_group": "P321", "property": "refractive index and optical absorption", "method": {"name": "r²SCAN by independent particles, moved to HSE06's gap, without excitons, local fields, phonons or spin–orbit coupling", "program": "dft", "known_error": "In our tests on 54 crystals with direct gaps over 1.2 eV, it missed the refractive index measured below the gap by 3% on average, while Abbe numbers were about a quarter too high, and absorption near the edge was often only half the measured."}, "notes": ["If this gap lies between the filled and the empty d levels of Pd, excitations within that shell can absorb light far below it.", "The onsets share the error of HSE06's gap. We have no test on such crystals, and in our tests on nine compounds of Pd, Pt or Ir without moments, none an oxide, fluoride or chloride, HSE06 missed the measured gap by 0.3 eV on average, either way.", "The remaining notes are on the crystal's structure and ground state.", "In our tests on compounds of Rh, Ir, Pd, Pt or Au with oxygen or a halogen, the gap in r²SCAN was typically 30 to 50% narrower than HSE06's, which may itself be too wide."], "values": {"refractive_index_at_long_wavelengths": 1.57, "electronic_permittivity": 2.46, "refractive_index_at_589_nm": 1.59, "refractive_index_at_589_nm_by_polarisation": {"across c": 1.6, "along c": 1.58}, "birefringence_at_long_wavelengths": 0.023, "birefringence_at_589_nm": 0.025, "abbe_number": 31, "onset_of_direct_absorption_at_1_per_μm_eV": 4.69, "onset_above_band_gap_eV": 0.08, "onset_of_direct_absorption_at_10_per_μm_eV": 4.91, "direct_absorption_at_589_nm_per_μm": 0, "efficiency_of_an_ideal_solar_cell_0.5_μm_thick_by_direct_absorption_percent": 0.0}, "structure": {"cell": {"a": 9.215, "c": 5.134}, "sites": [["Na", "3e", 0.3691, 0, 0], ["Na", "3f", 0.7034, 0, 0.5], ["Pd", "1a", 0, 0, 0], ["Pd", "2d", "1/3", "2/3", 0.5038], ["F", "6g", 0.0931, 0.1993, 0.7927], ["F", "6g", 0.1368, 0.5871, 0.7161], ["F", "6g", 0.221, 0.469, 0.2922]], "relaxed_in": "r²SCAN", "starting_structure": "a calculated one from the Materials Project"}, "ground_state": {"method": "r²SCAN", "program": "dft", "energy_above_hull_meV_per_atom": 0, "magnetic_order": "none"}, "notes_on_the_results": {"notes": ["Every transition is moved up by 1.82 eV, which makes the least direct gap 4.63 eV, as in HSE06. That is also its band gap, to within 0.02 eV.", "The transition across r²SCAN's least direct gap, at A, is forbidden or nearly so: its Kane energy 2|p|²/m is under 0.01 eV. The first transition at that point whose mean Kane energy is 1 eV or more lies 2.02 eV higher.", "The polarisations' onsets lie close together: their spread, from where one reaches 1 per μm to where all do, is 0.04 eV.", "Up to 12 eV, the mean ε₂, smoothed by 0.1 eV, has peaks of 0.56 at 4.9 eV, 5.8 at 6.7 eV, 15 at 7.8 eV and 0.11 at 9.3 eV."]}, "run_times": {"this_property": ["HSE06 single point with band energies (27 atoms, 36 k-points, bands at 2 k-points): 72 s on 16 vCPUs (Intel Xeon).", "r²SCAN single point with independent-particle optics (27 atoms, 45 k-points, 213 bands, k·p interpolation between the k-points): 2.8 min on 4 vCPUs (Intel Xeon).", "r²SCAN single point with independent-particle optics (27 atoms, 45 k-points, 1 k-point for the optics, 58 empty bands): 68 s on 4 vCPUs (Intel Xeon).", "Together these used 35 vCPU-minutes."]}}